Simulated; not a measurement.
{"formula": "SrAgSbTe3", "space_group": "P2_1/m", "property": "band gap", "method": {"name": "HSE06, without phonons or spin–orbit coupling, but for the values that name the coupling", "program": "dft", "known_error": "In our tests on 80 compounds of Cu or Ag, HSE06 missed the measured gap by 0.35 eV on average, and was usually too narrow."}, "notes": ["HSE06's band edges were sought on its k-mesh, at points where the ground state's bands lie at or near their edges, and where its own levels pointed to a narrower gap. So a place that symmetry doesn't fix is usually taken from those bands, and is only rough.", "The change that spin–orbit coupling makes to the gap is from HSE06 made self-consistent with it.", "Coordinates of k are in the reciprocal axes of the conventional cell."], "values": {"band_gap_eV": 1.11, "gap_type": "indirect", "valence_top_at": "Γ", "conduction_bottom_at": "zone-boundary point k = (0.5, 0, 0)", "least_direct_gap_eV": 1.23, "least_direct_gap_at": "near k = (0.54, 0, −0.24)", "band_gap_with_spin_orbit_eV": 0.9, "least_direct_gap_with_spin_orbit_eV": 1.0}, "structure": {"cell": {"a": 8.946, "b": 4.425, "c": 9.771, "beta": 102.9}, "sites": [["Ag", "2e", 0.0739, 0.25, 0.0805], ["Sr", "2e", 0.1842, 0.25, 0.7567], ["Sb", "2e", 0.6702, 0.25, 0.6494], ["Te", "2e", 0.1037, 0.25, 0.383], ["Te", "2e", 0.5672, 0.25, 0.337], ["Te", "2e", 0.7433, 0.25, 0.9798]], "relaxed_in": "r²SCAN+rVV10", "starting_structure": "a calculated one from the Alexandria database"}, "ground_state": {"method": "r²SCAN+rVV10", "program": "dft", "energy_above_hull_meV_per_atom": 42, "band_gap_eV": 0.79, "band_gap_with_spin_orbit_eV": 0.62, "magnetic_order": "none"}, "run_times": {"this_property": ["HSE06 single point with band energies (12 atoms, 48 k-points, bands at 3 k-points): 26 s on 32 vCPUs (AMD EPYC).", "HSE06 single point with band energies (12 atoms, 12 k-points, bands at 4 k-points): 21 s on 16 vCPUs (AMD EPYC).", "HSE06 single point (12 atoms, 48 k-points): 75 s on 32 vCPUs (AMD EPYC).", "HSE06+SOC single point with band energies (12 atoms, 12 k-points, bands at 4 k-points): 1.9 min on 32 vCPUs (AMD EPYC).", "Together these used 2.0 vCPU-hours."]}}